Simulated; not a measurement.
{"formula": "GdRh2", "space_group": "Fd-3m", "property": "relaxed structure and ground state", "method": {"name": "PBE+D3", "program": "dft", "in_general": "The crystal is relaxed with density functional theory in a plane-wave PAW code, using PBE+D3, with spin. That is PBE, a GGA functional, with the D3(BJ) correction for dispersion forces. DFT starts from a learned potential's guess (PET-MAD or PET-OMat) where that lies near the starting structure, and from the starting structure too where the guess goes far. A few collinear magnetic orders are tried wherever a moment survives, and the relaxation keeps the starting symmetry unless such an order lowers it. All this is at 0 K, for perfectly ordered crystals, without zero-point energy, spin–orbit coupling or a Hubbard U."}, "structure": {"origin_choice": 2, "cell": {"a": 7.482}, "sites": [["Gd", "8a", 0.125, 0.125, 0.125], ["Rh", "16d", 0.5, 0.5, 0.5]], "relaxed_in": "PBE+D3", "starting_structure": "a calculated one from the Materials Project", "before_relaxation": {"space_group": "Fd-3m", "origin_choice": 2, "cell": {"a": 7.531}, "sites": [["Gd", "8a", 0.125, 0.125, 0.125], ["Rh", "16d", 0.5, 0.5, 0.5]]}}, "values": {"volume_Å3_per_atom": 17.45, "density_g_per_cm3": 11.52, "formation_energy_eV_per_atom": -0.733, "band_gap_eV": 0.0, "magnetic_order": "ferromagnetic", "net_spin_moment_μB_per_formula_unit": 7.01, "largest_atomic_spin_moment_μB": 6.98}, "notes_on_the_results": {"notes": ["Relaxed GdRh₂: space group Fd-3m, 6 atoms in the primitive cell, 17.45 Å³ per atom, 11.52 g/cm³", "Neighbours: Gd has 12 Rh at 3.10 Å and 4 Gd at 3.24 Å. Rh has 6 Rh at 2.65 Å and 6 Gd at 3.10 Å [icosahedron].", "Formation energy: −0.733 eV per atom, from hcp Gd (space group P6_3/mmc, antiferromagnetic in PBE+D3, unlike the real metal) and fcc Rh (space group Fm-3m).", "Magnetism: ferromagnetic, with a net moment of 7.01 μB per formula unit (μ₀M = 1.560 T). The moments within atomic spheres, whose radii are about 0.4 of each atom's shortest bond and so grow with it, are Gd 6.98, Rh −0.05 μB.", "This is the lowest state found from five collinear starts. On the structure relaxed from parallel spins, rougher runs with fewer k-points give the states these energies in meV per Gd, by the share of Gd–Gd pairs that are opposed: parallel, 0; 3/4 at 3.24 Å, +4.0; 1/4 at 3.24 Å, +5.6; half at 3.24 Å, +7.4; all at 3.24 Å, +9.3. With the full k-points, and relaxed only where that promised a gain, the best other state lies 4.9 meV per Gd higher.", "Band gap (PBE+D3): none, so it is a metal. The density of states at the Fermi level, averaged over about 0.1 eV, is 0.50 per eV per atom. Its spin polarisation is 1%, in favour of the majority spin."]}, "run_times": {"this_calculation": ["PBE+D3 single point, 9 runs (spin-polarised): from 6 s (6 atoms, 5×5×5 k-mesh) to 55 s (12 atoms, 216 k-points, light settings) on 4 vCPUs (Intel Xeon), summing to 2.8 min.", "PBE+D3 single point (12 atoms, 512 k-points, spin-polarised): 12 s on 16 vCPUs (Intel Xeon).", "PBE+D3 relaxation (6 atoms, 7×7×7 k-mesh, spin-polarised, 5 steps): 10 s on 4 vCPUs (Intel Xeon).", "PBE+D3 single point with band energies (6 atoms, 1,024 k-points, bands at 83 k-points, spin-polarised): 39 s on 4 vCPUs (Intel Xeon).", "s-dftd3, D3 dispersion energies at several volumes (6 atoms): 2 s on 4 vCPUs (AMD EPYC).", "Together these used 18 vCPU-minutes."]}}